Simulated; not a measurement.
{"formula": "AmMo2Si2C", "space_group": "P4/mmm", "property": "magnetic ground state among collinear orders", "method": {"name": "r²SCAN", "program": "dft", "known_error": "On compounds of Ce, Yb and the actinides in our tests, it told rightly whether a magnet has a net moment or is an antiferromagnet in 29 of 41, and gave moments to 30 of 43 that have no magnetic order."}, "notes": ["The moments are spins alone, and a site's is that within a sphere whose radius is about 0.4 of its atom's shortest bond.", "The values with spin–orbit coupling rest on a further run, with no atom moved and the spins started along c. All the others leave it out.", "The polarisation is averaged over about 0.1 eV.", "Nearly all the compounds of Am from which the hull is built are copies of like elements' compounds, so a missing competing phase is likelier than usual.", "A partly filled 5f shell has several states in r²SCAN, and a calculation can end in one that is up to 0.1 eV per atom above the lowest, with another gap and another ranking of the magnetic orders. In our tests, r²SCAN's volumes for metals with moments on americium ran from 4 to 15% too large. In our tests against measurement, r²SCAN bound trivalent americium too weakly, by about 0.8 eV for each Am atom, and tetravalent by 0.4. So it can make americium divalent where it really isn't.", "The moments on americium are the spins alone, without the orbital moment. In trivalent americium, the usual kind, the orbital moment cancels the spin, so americium may really have no moment.", "DFT can miss strong correlation in the 5f bands of americium, so the real states at the Fermi level may be quite different.", "r²SCAN can give a metal moments that are too large, or that the real one lacks, and can choose the wrong order."], "caution": "Some of these results are doubtful; see the notes after them.", "values": {"magnetic_order": "ferromagnetic", "kind_of_order_is_decided_in_this_method": true, "net_moment_μB_per_formula_unit": 6.19, "magnetisation_T": 0.76, "site_moments_μB": {"Am": 5.99, "Mo": -0.1, "Si": -0.03}, "spin_polarisation_at_fermi_level_percent": 12, "with_spin_orbit": {"sizes_of_spin_moments_μB": {"Am": 5.74}, "net_spin_moment_μB_per_formula_unit": 5.92}, "without_it_on_the_same_k_points": {"sizes_of_spin_moments_μB": {"Am": 5.98}, "net_spin_moment_μB_per_formula_unit": 6.12}, "list_of_orders": [{"order": "parallel spins", "energy_meV_per_magnetic_atom": 0}, {"order": "spins opposed in none of the Am–Am pairs at 4.19 Å and half at 5.39 Å", "energy_meV_per_magnetic_atom": 1.7}, {"order": "spins opposed in half of the Am–Am pairs at 4.19 Å and all at 5.39 Å", "energy_meV_per_magnetic_atom": 14.6}, {"order": "spins opposed in none of the Am–Am pairs at 4.19 Å and all at 5.39 Å", "energy_meV_per_magnetic_atom": 19.5}, {"order": "spins opposed in all of the Am–Am pairs at 4.19 Å and none at 5.39 Å", "energy_meV_per_magnetic_atom": 60}]}, "structure": {"cell": {"a": 4.194, "c": 5.393}, "sites": [["Am", "1a", 0, 0, 0], ["Mo", "2e", 0, 0.5, 0.5], ["Si", "2h", 0.5, 0.5, 0.2204], ["C", "1b", 0, 0, 0.5]], "relaxed_in": "r²SCAN", "starting_structure": "a calculated one, made by putting other elements into a structure from the Materials Project or the Crystallography Open Database, with its cell estimated from like compounds, by learned potentials and a fit to DFT's volumes"}, "ground_state": {"method": "r²SCAN", "program": "dft", "energy_above_hull_meV_per_atom": 0}, "notes_on_the_results": {"notes": ["By their coarse meshes of k-points, the list's energies can be several meV off.", "This is the lowest state found from seven collinear starts. The list's distances and energies, per Am, are from rougher runs with fewer k-points, on the structure relaxed from parallel spins. With the two compared states relaxed and with the full k-points, the best other state lies 5.0 meV per Am higher. The list leaves out further states, from +23 up."]}}